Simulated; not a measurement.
{"formula": "Ag2SiP2", "space_group": "I-42d", "property": "large polarons", "method": {"name": "r²SCAN, by Fröhlich's model and Feynman's solution of it, from the band masses, the Born charges and the vibrations at Γ", "program": "dft", "known_error": "In our tests on six simple semiconductors and halides, the electrons' coupling lay within 20% of the value that follows from measurements in five (listed by Devreese, arXiv:cond-mat/0004497) and was half of it in CuCl (whose measured phonon we took from memory), and holes, edges of d or f bands and compounds of Pb, Bi or Po weren't tested."}, "notes": ["Masses are in electron masses, at the polar phonons' energy from each band edge, and α is the Fröhlich coupling. The model leaves out short-range forces, which can trap a carrier whatever its α.", "Here k is in the reciprocal vectors of the cell that is given."], "caution": "Some of these results are doubtful; see the notes after them.", "values": {"electron_frohlich_coupling": 0.088, "electron_polaron_binding_meV": 3.5, "electron_polaron_mass_m_e": 0.19, "hole_frohlich_coupling": 0.102, "hole_polaron_binding_meV": 4.0, "hole_polaron_mass_m_e": 0.26, "mean_longitudinal_polar_phonon_meV": 39}, "structure": {"cell": {"a": 6.562, "c": 8.524}, "sites": [["Ag", "8d", 0.4483, 0.25, 0.125], ["Si", "4a", 0, 0, 0], ["P", "8d", 0.8302, 0.25, 0.125]], "relaxed_in": "r²SCAN", "starting_structure": "a calculated one from the Materials Project"}, "ground_state": {"method": "r²SCAN", "program": "dft", "energy_above_hull_meV_per_atom": 0, "magnetic_order": "none"}, "notes_on_the_results": {"notes": ["ε∞ is 12.45 and ε₀ is 14.2, and 1/ε∞ − 1/ε₀, as a mean over directions, is 0.00993. The longitudinal polar modes that screen most lie between 17 and 65 meV. One mean stands for them only roughly.", "Electrons, at a point near k = (0, 0, 0.14): the conductivity mass is 0.19, and α uses ⟨√m⟩² = 0.20. Summed over the polar modes, α is 0.09, and with a mean phonon of 39 meV the length √(ħ/2mω) is 21.9 Å. The polaron is bound by 3.5 meV, and its mass is 0.19. At 0.10 Å⁻¹ from this edge the band is still within 0.03 eV of it, where even the heaviest fitted mass would put it 0.10 eV away. So the band is flatter along that way than the model takes it to be, or has another valley there, and these carriers' values are rough.", "Holes, at Γ: the conductivity mass is 0.26, and α uses ⟨√m⟩² = 0.27. Summed over the polar modes, α is 0.10, and with a mean phonon of 39 meV the length √(ħ/2mω) is 18.9 Å. The polaron is bound by 4.0 meV, and its mass is 0.26.", "With so narrow a calculated gap, ε∞ and a light band's mass can be far off, and the polarons' values with them.", "The remaining notes are on the crystal's structure and ground state.", "In r²SCAN, a gap as narrow as this crystal's is often half the real one, or less."]}, "run_times": {"this_property": ["r²SCAN DFPT Γ-point phonons, permittivity and Born charges with their ground state (10 atoms, 192 k-points, further k-points of its own for the field's response): 76 s on 16 vCPUs (AMD EPYC).", "r²SCAN single point with band energies, 3 runs (10 atoms, 5×5×5 k-mesh): from 8 s (bands at 1 k-point) to 17 s (bands at 49 k-points) on 4 vCPUs (AMD EPYC), summing to 40 s.", "Together these used 23 vCPU-minutes."]}}